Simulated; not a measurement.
{"formula": "Sc3Co7Zn2", "space_group": "R-3m", "property": "orbital make-up of the electronic states", "method": {"name": "r²SCAN, with Löwdin's projections of the states", "program": "our DFT code", "known_error": "In our tests on 61 crystals, our DFT code and VASP agreed within 0.05 eV on a centre and 1 point on a share nine times in ten, but another choice of orbitals often changes a share by 10 to 60% of itself, and typically moves a centre by 0.1 eV, or by 0.3 for an early metal's d and 0.7 for a metal's p."}, "notes": ["Our DFT code projects the states on free atoms' orbitals, made orthogonal by Löwdin's method, and our own script averages over energy, so counts and shares are approximate.", "A shell's centre is the mean energy of the middle 80% of its filled states, over all its element's atoms, and its marks are the means around their 10% and 90% points. Its count includes its share of the bonds, so a formally empty shell has one too.", "In our tests against measurement (in arXiv:1505.05245 and arXiv:2007.11150), r²SCAN put the d states of Zn and Cd 1.6 to 3.2 eV too high.", "Energies are from the Fermi level, and states are counted down to −12 eV, or −17 for Sc 3d and Zn 3d. A shell may have gaps between its marks, so its centre is a mean and needn't be a level. Weight in a distant band can pull a mark far out, and the centre too.", "Densities of states are of both spins, and are converged to about 5%, except beside narrow peaks and in dips. Those at the Fermi level are averaged over about 0.1 eV, so beside a steep edge they take in its tail.", "The rest of the states lies in shells that aren't named, such as most elements' outer s, or in no orbital, as between the atoms. Most metals' empty p shells aren't projected on, so their neighbours' counts and shares take in part of that weight.", "The d shell of Sc is wide enough to take in part of the neighbours' states, so its weight in the filled states and at the Fermi level can be too high.", "The remaining notes are on the crystal's structure and ground state.", "r²SCAN puts the magnetic metals Cr, Fe and Co too low in energy beside many of their compounds, so one that has been made can seem unstable, most of all where that element is among its competing phases.", "r²SCAN can give a metal moments that are too large, or that the real one lacks, and can choose the wrong order."], "caution": "The crystal's structure or ground state is in some doubt; see the notes after the results.", "structure": {"cell": {"a": 4.868, "c": 24.188}, "sites": [["Sc", "3a", 0, 0, 0], ["Sc", "6c", 0, 0, 0.1408], ["Co", "3b", 0, 0, 0.5], ["Co", "18h", 0.1659, 0.8341, 0.2484], ["Zn", "6c", 0, 0, 0.3333]], "relaxed_in": "r²SCAN", "starting_structure": "a calculated one from the Alexandria database"}, "values": {"filled_shells": {"Sc 3d": {"electrons_per_atom": 2.0, "centre_eV": -2.19, "lower_mark_eV": -4.7, "upper_mark_eV": -0.5}, "Co 3d": {"electrons_per_atom": 7.8, "centre_eV": -2.59, "lower_mark_eV": -4.2, "upper_mark_eV": -0.9}, "Zn 3d": {"electrons_per_atom": 9.9, "centre_eV": -7.62, "lower_mark_eV": -7.9, "upper_mark_eV": -7.1}}, "states_at_the_fermi_level_per_eV_per_atom": 0.66, "mean_states_per_eV_per_atom_in_ranges_from_the_fermi_level": {"−1.5 to 0 eV": 0.81, "−0.3 to 0 eV": 0.67, "0 to 0.3 eV": 0.8, "0 to 1.5 eV": 1.03}, "shares_at_the_fermi_level_percent": {"Co 3d": 69, "Sc 3d": 15, "the rest": 16}, "states_at_the_fermi_level_per_eV_per_atom_of_its_element": {"Sc 3d": 0.38, "Co 3d": 0.78, "Zn 3d": 0.015}}, "ground_state": {"method": "r²SCAN", "program": "our DFT code", "energy_above_hull_meV_per_atom": 19, "magnetic_order": "ferromagnetic", "kind_of_order_is_decided_in_this_method": false}, "notes_on_the_results": {"notes": ["Within 1.5 eV of the Fermi level the density of states, per eV and atom and averaged over about 0.1 eV, is highest (1.40) at the upper end of that range. Within 1.5 eV of the Fermi level it is lowest (0.66) at −0.05 eV.", "The remaining notes are on the crystal's structure and ground state.", "The magnetic order is undecided, since the lowest states are too close to rank with confidence."]}, "run_times": {"this_property": ["Our DFT code, r²SCAN single point with density of states (12 atoms, 9×9×9 k-mesh, 16×16×16 k-mesh for the density of states, spin-polarised): 1.8 min on 16 vCPUs (AMD EPYC)."]}}